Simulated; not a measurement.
{"guest": "Cl", "face": "tetragonal MoSi₂(112)", "about": "Cl in place of Si, from the face inwards. That bears on whether it gathers at the face of a growing film of MoSi2, or is buried in it. The face was cut from the crystal with a = 3.22, c = 7.87 Å, with Si outermost. Its outer atoms shift off their symmetric places, in patterns that lie within 0.02 eV a cell of one another.", "method": "Plane-wave PAW DFT in VASP 6.6.1, with its usual datasets at 450 eV. rev-vdW-DF2 made the structures, from the proposals of the learned potential PET-MAD. RPBE, BEEF-vdW and r²SCAN+rVV10 are single points on those, with all lengths scaled to each one's own lattice. The face is an ideal one, in a small cell with no other defect, and energies are electronic unless they say otherwise. The slab is Mo20Si48, 10.3 Å thick with its lowest 20 atoms held, in a cell of 0.83 nm² by 24 Å. Its k-mesh is 3×2 shifted for structures and 4×4 shifted for energies, which are extrapolated from a Gaussian smearing of 0.2 eV, and have a dipole correction. The slab's runs have no spin, and each state was tested for a magnet from one start in rev-vdW-DF2. As the clean slab relaxed, an atom moved by 0.34 Å from the ideal cut. Against rev-vdW-DF2's, lengths are +0.5% in RPBE, +0.0% in BEEF-vdW, -0.5% in r²SCAN+rVV10. The guest is counted from HCl less ½ H2, in the gas, and the atom that it replaces from solid Si, which needn't be in equilibrium with this compound.", "search": "One Si atom was replaced in each of 4 of its planes. At each site, PET-MAD relaxed 32 starts up to 1.5 Å off the site, and DFT the lowest one or two that stayed within 2.4 Å of it and left the other atoms on theirs. Any structure in which whole planes of the film had slid was set aside, even if lower, since these values are for the unfaulted film. The guest may be lower between the atoms, on top of the face, or where a neighbour has filled the site, none of which is sought here, and nor is any barrier.", "known_errors": ["Our check against measurements, mostly quoted ones, had only lone atoms in pure metals, with no halogen and only two on a lattice site. It added the interstitials' zero-point energies. For the deepest H's energy against the enthalpy of solution in the bulk, in 14 cases (H), rev-vdW-DF2 was off by a mean 0.11 eV (24% of their mean size), and by 21% in the changes between them, which met our mark. The first figure is 42% in RPBE, 52% in BEEF-vdW and 23% in r²SCAN+rVV10. For the face's state against the deepest, beside the enthalpy of segregation, in 15 cases (C, S, Si and H), rev-vdW-DF2 was off by a mean 0.29 eV (23% of their mean size), and by 56% in the changes between them, which missed our mark. The first figure is 25% in RPBE, 25% in BEEF-vdW and 30% in r²SCAN+rVV10. Those on a lattice site were off by 0.70 eV (50%) and 0.75 eV (79%), against measurements that we had marked beforehand as weak.", "In random samples, the differences between a case's states and tops moved by a mean 0.01 eV (1% of their mean size) and at most 0.10 eV, in 174 cases, with two more k-points each way in rev-vdW-DF2. Lone atoms' formation energies then moved by a mean 0.01 eV (1% of their mean size) and at most 0.14 eV, in 171 cases. The Bader charges' grid wasn't tested.", "Our DFT code, a second code with its own datasets, differed on the energies between states and tops by a mean 0.02 eV (1% of their mean size) and at most 0.14 eV, in 122 cases, and in r²SCAN+rVV10 by a mean 0.02 eV (1% of their mean size) and at most 0.15 eV, in 122 cases. It didn't repeat the formation energies.", "On lattice sites, a larger slab moved those differences in rev-vdW-DF2 by a mean 0.11 eV (13% of their mean size) and at most 0.53 eV, in 18 cases, and the formation energies by a mean 0.09 eV (5% of their mean size) and at most 0.59 eV, in 20 cases.", "Between the atoms, a larger slab moved those differences in rev-vdW-DF2 by a mean 0.08 eV (4% of their mean size) and at most 0.37 eV, in 9 cases, and the formation energies by a mean 0.05 eV (4% of their mean size) and at most 0.20 eV, in 9 cases.", "With three times the starts, on the same potential, 1 of 119 states and 1 of 15 tops were new or over 0.05 eV lower."], "sites": [{"site_under_the_outermost_atoms_Å": 0.0, "the_guest_lies": "beside or over the vacancy, rather than in it", "formation_energy_eV": {"rev-vdW-DF2": -0.28, "RPBE": 0.21, "BEEF-vdW": -0.14, "r²SCAN+rVV10": -0.16, "range": "0.49 eV, 248% of their mean size", "signs": "differ"}, "energy_over_that_at_4.4_Å_eV": {"rev-vdW-DF2": -3.8, "RPBE": -4.12, "BEEF-vdW": -4.17, "r²SCAN+rVV10": -4.2, "range": "0.40 eV, 10% of their mean size", "signs": "agree"}, "in_rev-vdW-DF2": {"move_off_the_site_Å": 1.54, "height_over_the_clean_face's_outermost_atoms_Å": 1.04, "nearest_neighbours_Å": {"Mo": [2.42]}, "bader_charge_e": -0.57, "largest_move_of_a_film_atom_Å": 0.17, "it_and_its_neighbours_Å": "Cl 0.00 0.00 1.04; Mo -0.02 -1.13 -1.10"}}, {"site_under_the_outermost_atoms_Å": 0.5, "the_guest_lies": "beside or over the vacancy, rather than in it", "formation_energy_eV": {"rev-vdW-DF2": -0.33, "RPBE": 0.1, "BEEF-vdW": -0.22, "r²SCAN+rVV10": -0.37, "range": "0.47 eV, 184% of their mean size", "signs": "differ"}, "energy_over_that_at_4.4_Å_eV": {"rev-vdW-DF2": -3.85, "RPBE": -4.23, "BEEF-vdW": -4.25, "r²SCAN+rVV10": -4.4, "range": "0.55 eV, 13% of their mean size", "signs": "agree"}, "in_rev-vdW-DF2": {"move_off_the_site_Å": 1.84, "height_over_the_clean_face's_outermost_atoms_Å": 0.94, "nearest_neighbours_Å": {"Si": [2.22], "Mo": [2.6]}, "bader_charge_e": -0.68, "largest_move_of_a_film_atom_Å": 0.28, "it_and_its_neighbours_Å": "Cl 0.00 0.00 0.94; Si -1.51 -1.36 0.03; Mo -1.09 1.10 -1.14"}}, {"site_under_the_outermost_atoms_Å": 2.5, "the_guest_lies": "in the site", "formation_energy_eV": {"rev-vdW-DF2": 3.3, "RPBE": 4.18, "BEEF-vdW": 3.85, "r²SCAN+rVV10": 3.87, "range": "0.88 eV, 23% of their mean size", "signs": "agree"}, "energy_over_that_at_4.4_Å_eV": {"rev-vdW-DF2": -0.22, "RPBE": -0.15, "BEEF-vdW": -0.17, "r²SCAN+rVV10": -0.16, "range": "0.07 eV, 40% of their mean size", "signs": "agree"}, "in_rev-vdW-DF2": {"move_off_the_site_Å": 0.06, "height_over_the_clean_face's_outermost_atoms_Å": -2.43, "nearest_neighbours_Å": {"Mo": [2.53, 2.58, 2.59, 2.59, 2.65], "Si": [2.68, 2.72, 2.77, 2.77, 2.77]}, "bader_charge_e": -0.66, "largest_move_of_a_film_atom_Å": 0.42, "it_and_its_neighbours_Å": "Cl 0.00 0.00 -2.43; Mo 0.00 2.20 -1.18; Mo 2.25 1.10 -3.06; Mo -2.25 1.10 -3.06; Mo 0.00 -0.01 -5.02; Mo 0.00 -2.33 -1.17; Si 0.00 2.33 -3.76; Si 0.00 -2.37 -3.76; Si 0.03 -0.12 0.34; Si -2.32 -1.19 -1.49; Si 2.32 -1.19 -1.48"}}, {"site_under_the_outermost_atoms_Å": 4.4, "the_guest_lies": "in the site", "formation_energy_eV": {"rev-vdW-DF2": 3.52, "RPBE": 4.33, "BEEF-vdW": 4.03, "r²SCAN+rVV10": 4.04, "range": "0.81 eV, 20% of their mean size", "signs": "agree"}, "in_rev-vdW-DF2": {"move_off_the_site_Å": 0.14, "height_over_the_clean_face's_outermost_atoms_Å": -4.21, "nearest_neighbours_Å": {"Mo": [2.45, 2.56, 2.65, 2.67, 2.81], "Si": [2.71, 2.72, 2.76, 2.81, 2.94]}, "bader_charge_e": -0.65, "largest_move_of_a_film_atom_Å": 0.32, "it_and_its_neighbours_Å": "Cl 0.00 0.00 -4.21; Mo 0.01 2.18 -3.09; Mo 0.01 -2.29 -3.06; Mo -2.27 1.11 -5.01; Mo 2.28 1.12 -5.02; Si -2.36 -1.20 -3.65; Si 2.37 -1.20 -3.66; Si 0.01 2.29 -5.74; Mo 0.01 0.00 -7.02; Si 0.01 -2.36 -5.74; Si 0.01 0.00 -1.26"}}], "doubts": ["Some of these results are doubtful; see the notes after them."], "notes_on_the_results": {"doubts": ["The state at 2.5 Å isn't the lowest that was found. A structure with one of the film's atoms moved by over 1.5 Å lies 0.04 eV lower, in rev-vdW-DF2 on the structures' mesh, and such structures weren't sought for themselves."]}, "run_times": ["rev-vdW-DF2 single points on a crystal at several volumes in VASP, 2 runs (2 to 3 atoms): 395 to 444 s each on 16 vCPUs (AMD EPYC).", "RPBE single points on a crystal at several volumes in VASP, 2 runs (2 to 3 atoms): 23 to 72 s each on 16 vCPUs (AMD EPYC).", "BEEF-vdW single points on a crystal at several volumes in VASP, 2 runs (2 to 3 atoms): 395 to 454 s each on 16 vCPUs (AMD EPYC).", "r²SCAN+rVV10 single points on a crystal at several volumes in VASP, 2 runs (2 to 3 atoms): 367 to 568 s each on 16 vCPUs (AMD EPYC).", "a search with the learned potential PET-MAD, 5 runs (68 atoms): 54 to 81 s each on 16 vCPUs (AMD EPYC, Intel Xeon).", "rev-vdW-DF2 relaxation of a slab in VASP, with the learned potential PET-MAD choosing the steps, 10 runs (68 atoms): 583 to 1,180 s each on 16 vCPUs (AMD EPYC, Intel Xeon).", "rev-vdW-DF2 single point on a slab in VASP, with Bader's charges by critic2, 5 runs (68 atoms): 611 to 889 s each on 16 vCPUs (AMD EPYC).", "RPBE, BEEF-vdW and r²SCAN+rVV10 single points on a slab in VASP, 5 runs (68 atoms): 2,310 to 3,828 s each on 16 vCPUs (AMD EPYC, Intel Xeon).", "rev-vdW-DF2 test for spin in VASP, 5 runs (68 atoms): 966 to 1,234 s each on 16 vCPUs (AMD EPYC).", "rev-vdW-DF2 relaxation of a molecule, and its single points in four functionals, in VASP, 2 runs (2 atoms): 132 to 182 s each on 16 vCPUs (AMD EPYC)."]}